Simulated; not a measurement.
{"formula": "Sr2Ni3AgAs4", "space_group": "P-4m2", "property": "orbital make-up of the electronic states", "method": {"name": "r²SCAN, with Löwdin's projections of the states", "program": "our DFT code", "known_error": "In our tests on 61 crystals, our DFT code and VASP agreed within 0.05 eV on a centre and 1 point on a share nine times in ten, but another choice of orbitals often changes a share by 10 to 60% of itself, and typically moves a centre by 0.1 eV, or by 0.3 for an early metal's d and 0.7 for a metal's p."}, "notes": ["Our DFT code projects the states on free atoms' orbitals, made orthogonal by Löwdin's method, and our own script averages over energy, so counts and shares are approximate.", "A shell's centre is the mean energy of the middle 80% of its filled states, over all its element's atoms, and its marks are the means around their 10% and 90% points. Its count includes its share of the bonds, so a formally empty shell has one too.", "Energies are from the Fermi level, and states are counted down to −12 eV, or −17 for As 4s and As 4p. A shell may have gaps between its marks, so its centre is a mean and needn't be a level. Weight in a distant band can pull a mark far out, and the centre too.", "Densities of states are of both spins, and are converged to about 5%, except beside narrow peaks and in dips. Those at the Fermi level are averaged over about 0.1 eV, so beside a steep edge they take in its tail.", "The rest of the states lies in shells that aren't named, such as most elements' outer s, or in no orbital, as between the atoms. Most metals' empty p shells aren't projected on, so their neighbours' counts and shares take in part of that weight.", "The empty d shell of Sr is projected on for the shares, and not for the counts.", "The d shell of Sr is wide enough to take in part of the neighbours' states, so its weight at the Fermi level can be too high."], "values": {"filled_shells": {"Ni 3d": {"electrons_per_atom": 8.9, "centre_eV": -1.8, "lower_mark_eV": -3.5, "upper_mark_eV": -0.6}, "Ag 4d": {"electrons_per_atom": 9.8, "centre_eV": -5.3, "lower_mark_eV": -5.9, "upper_mark_eV": -3.4}, "As 4s": {"electrons_per_atom": 1.7, "centre_eV": -11.31, "lower_mark_eV": -12.6, "upper_mark_eV": -6.4}, "As 4p": {"electrons_per_atom": 4.1, "centre_eV": -3.52, "lower_mark_eV": -5.9, "upper_mark_eV": -0.9}}, "states_at_the_fermi_level_per_eV_per_atom": 0.35, "mean_states_per_eV_per_atom_in_ranges_from_the_fermi_level": {"−1.5 to 0 eV": 0.95, "−0.3 to 0 eV": 0.56, "0 to 0.3 eV": 0.36, "0 to 1.5 eV": 0.31}, "shares_at_the_fermi_level_percent": {"Ni 3d": 47, "As 4p": 33, "Sr 4d": 9, "As 4s": 3, "Ag 4d": 2, "the rest": 5}, "states_at_the_fermi_level_per_eV_per_atom_of_its_element": {"Sr 4d": 0.16, "Ni 3d": 0.56, "Ag 4d": 0.084, "As 4s": 0.027, "As 4p": 0.29}}, "structure": {"cell": {"a": 4.299, "c": 9.888}, "sites": [["Sr", "2g", 0, 0.5, 0.2562], ["Ni", "1a", 0, 0, 0], ["Ni", "2g", 0, 0.5, 0.61], ["Ag", "1b", 0.5, 0.5, 0], ["As", "1c", 0.5, 0.5, 0.5], ["As", "1d", 0, 0, 0.5], ["As", "2g", 0, 0.5, 0.8528]], "relaxed_in": "r²SCAN", "starting_structure": "a calculated one from the Alexandria database"}, "ground_state": {"method": "r²SCAN", "program": "our DFT code", "energy_above_hull_meV_per_atom": 50, "magnetic_order": "none"}, "notes_on_the_results": {"notes": ["Within 1.5 eV of the Fermi level the density of states, per eV and atom and averaged over about 0.1 eV, is highest (1.48) at −1.20 eV. Within 1.5 eV of the Fermi level it is lowest (0.12) at the upper end of that range."]}, "run_times": {"this_property": ["Our DFT code, r²SCAN single point with density of states, 2 runs (10 atoms, 256 k-points, 1,575-point k-mesh for the density of states): 33 to 37 s each on 16 vCPUs (AMD EPYC).", "Of these, the runs added for the analysis of the shells (methods run: r²SCAN) used 9.9 vCPU-minutes.", "Of these, the runs added for the analysis of the Fermi level (methods run: r²SCAN) used 8.8 vCPU-minutes.", "A calculation may also rest on runs that weren't added for it."]}}